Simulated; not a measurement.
{"formula": "LaAuO", "space_group": "P4/nmm", "property": "phonon spectrum", "method": {"name": "harmonic phonons by finite displacements in r²SCAN", "program": "The DFT code for the forces and phonopy 4.13 for the interpolation, with our own scripts for the force constants and sums", "known_error": "In our tests of r²SCAN on insulators without moments, the highest optical frequency at Γ, without any longitudinal shift, was typically 1.3% from the measured one (91 crystals) and the entropy at 298 K 1.2% (62), with nine in ten within about 6 and 4%, but one soft polar mode was 30% too low."}, "notes": ["The force constants are from frozen waves at 10 distinct wavevectors, on a superlattice that is at least 16 Å across.", "The LO–TO splitting is from Born charges and ε∞ found by perturbation theory with r²SCAN.", "The optical frequencies at Γ are without the shift of the longitudinal modes.", "The sums over the modes are given whether or not the crystal survives to each temperature, and leave out anharmonicity and thermal expansion.", "An instability between the calculated wavevectors could be missed, as could a weak one to a uniform strain.", "The Debye temperature is that of a Debye spectrum with the same mean frequency, and can lie far from the usual one, which rests on the sound waves.", "The dispersion's lines are in the reciprocal axes of the conventional cell, and run from Γ up to the wave that doubles the primitive cell. A point with * is interpolated, which is least sure for the lowest branches, and can make a real mode imaginary. At ζ = 0 the longitudinal modes have their shift for that direction.", "The values leave out spin–orbit coupling."], "caution": "Some of these results are doubtful; see the notes after them.", "structure": {"origin_choice": 2, "cell": {"a": 4.05, "c": 7.562}, "sites": [["La", "2c", 0.25, 0.25, 0.1633], ["Au", "2c", 0.25, 0.25, 0.587], ["O", "2a", 0.75, 0.25, 0]], "relaxed_in": "r²SCAN", "starting_structure": "a calculated one, made by putting other elements into a structure from the Materials Project or the Crystallography Open Database and relaxing it with the learned potential PET-OMat"}, "values": {"has_imaginary_modes": null, "highest_frequency_cm-1": 533, "optical_frequencies_at_gamma_cm-1": [40, 40, 51, 51, 67, 93, 122, 122, 199, 289, 308, 308, 404, 437, 437], "highest_longitudinal_frequency_at_gamma_cm-1": 532, "frequencies_at_zone_boundary_cm-1": {"Z": [7, 7, 33, 33, 56, 56, 67, 67, 80, 122, 122, 204, 289, 309, 309, 437, 437, 533], "R": [35, 35, 39, 39, 60, 60, 94, 94, 101, 101, 190, 190, 316, 316, 375, 375, 460, 460], "X": [36, 36, 39, 39, 60, 60, 100, 100, 104, 104, 183, 183, 317, 317, 376, 376, 461, 461], "M": [36, 36, 47, 47, 62, 62, 118, 118, 132, 132, 203, 203, 277, 277, 283, 283, 531, 531], "A": [37, 37, 46, 46, 58, 58, 118, 118, 141, 141, 204, 204, 278, 278, 283, 283, 523, 523]}, "dispersion_cm-1": {"(ζ, 0, 0)": {"ζ = 0": [0, 0, 0, 40, 40, 51, 57, 67, 93, 122, 122, 199, 289, 308, 373, 404, 437, 437], "ζ = 1/8*": [10, 21, 30, 40, 43, 57, 66, 68, 94, 120, 131, 194, 289, 314, 384, 387, 433, 448], "ζ = 1/4*": [24, 31, 38, 39, 48, 65, 73, 95, 95, 116, 152, 187, 291, 330, 361, 410, 420, 462], "ζ = 3/8*": [34, 35, 37, 39, 53, 63, 89, 97, 108, 109, 172, 186, 299, 339, 352, 400, 439, 468], "ζ = 1/2": [36, 36, 39, 39, 60, 60, 100, 100, 104, 104, 183, 183, 317, 317, 376, 376, 461, 461]}, "(ζ, ζ, 0)": {"ζ = 0": [0, 0, 0, 40, 40, 51, 57, 67, 93, 122, 122, 199, 289, 308, 373, 404, 437, 437], "ζ = 1/8*": [14, 24, 35, 42, 43, 59, 66, 83, 93, 125, 136, 191, 288, 302, 377, 411, 420, 462], "ζ = 1/4": [29, 33, 40, 45, 50, 63, 84, 94, 118, 132, 166, 188, 279, 300, 341, 374, 477, 494], "ζ = 3/8*": [34, 36, 44, 47, 60, 62, 108, 109, 131, 133, 192, 197, 274, 292, 300, 313, 519, 519], "ζ = 1/2": [36, 36, 47, 47, 62, 62, 118, 118, 132, 132, 203, 203, 277, 277, 283, 283, 531, 531]}, "(0, 0, ζ)": {"ζ = 0": [0, 0, 0, 40, 40, 51, 51, 67, 111, 122, 122, 199, 289, 308, 308, 437, 437, 532], "ζ = 1/8*": [3, 3, 19, 39, 39, 52, 52, 67, 109, 122, 122, 200, 289, 308, 308, 437, 437, 532], "ζ = 1/4*": [5, 5, 36, 36, 37, 54, 54, 67, 101, 122, 122, 202, 289, 308, 308, 437, 437, 533], "ζ = 3/8*": [7, 7, 34, 34, 55, 56, 56, 67, 89, 122, 122, 203, 289, 309, 309, 437, 437, 533], "ζ = 1/2": [7, 7, 33, 33, 56, 56, 67, 67, 80, 122, 122, 204, 289, 309, 309, 437, 437, 533]}}, "density_of_states": {"bin_width_cm-1": 40, "percent_of_modes": [16, 20, 14, 7, 9, 1, 1, 11, 5, 3, 3, 4, 4, 1]}, "mean_frequency_cm-1": 183, "mean_frequency_by_element_cm-1": {"La": 135, "Au": 47, "O": 368}, "debye_temperature_of_the_mean_frequency_K": 352, "widest_gap_cm-1": 70, "branch_groups": [{"branches": 12, "range_cm-1": [0, 204], "kinetic_energy_percent": {"Au": 50, "La": 48}}, {"branches": 6, "range_cm-1": [274, 533], "kinetic_energy_percent": {"O": 97}}], "zero_point_energy_meV_per_atom": 34.1, "vibrational_free_energy_meV_per_atom": {"50 K": 32, "100 K": 25, "200 K": 0, "298 K": -36, "600 K": -186, "1000 K": -445}, "vibrational_entropy_J_per_K_mol_atoms": {"50 K": 8.8, "100 K": 17.8, "200 K": 30.4, "298 K": 39.0, "600 K": 55.6, "1000 K": 68.1}, "isochoric_heat_capacity_J_per_K_mol_atoms": {"50 K": 10.5, "100 K": 15.6, "200 K": 20.6, "298 K": 22.6, "600 K": 24.3, "1000 K": 24.7}, "isochoric_specific_heat_at_298_K_J_per_g_K": 0.193, "mean_on_site_force_constant_N_per_m": {"La": 182, "Au": 29, "O": 136}, "rms_displacement_along_one_axis_at_298_K_Å": null, "rms_displacement_along_one_axis_at_0_K_Å": null, "rms_displacement_by_axis_at_298_K_Å": null}, "ground_state": {"method": "r²SCAN", "program": "dft", "energy_above_hull_meV_per_atom": 0, "magnetic_order": "none"}, "notes_on_the_results": {"notes": ["The mode of 7 cm⁻¹ at Z is within the calculation's noise of zero, and so might be imaginary.", "The zone's boundary is listed only where a wave doubles the cell. The softest mode there has 50% of its kinetic energy on La and 45% on Au, and moves the atoms mostly perpendicular to c.", "A mode at Γ or on the zone's boundary is too soft, beside the calculation's noise, to be sure of its frequency or that it's real, so the displacements are unsettled and may be far off, and the sums at 50 to 200 K are less sure than the rest.", "The remaining notes are on the crystal's structure and ground state.", "In r²SCAN, a gap as narrow as this crystal's is often half the real one, or less."]}, "run_times": {"this_property": ["r²SCAN single point (6 atoms, 512 k-points): 14 s on 4 vCPUs (AMD EPYC).", "r²SCAN single point, 36 runs: from 15 s (6 atoms, 512 k-points) to 70 s (24 atoms, 128 k-points) on 16 vCPUs (AMD EPYC), summing to 25 min.", "r²SCAN DFPT permittivity and Born charges with their ground state (6 atoms, 192 k-points, 1,183-point k-mesh for the density and further k-points of its own for the field's response): 73 s on 4 vCPUs (AMD EPYC).", "phonopy, phonon spectrum and thermal properties from given force constants (6 atoms): 2 s on 4 vCPUs (AMD EPYC).", "phonopy, phonon density of states from given force constants (6 atoms): 2 s on 4 vCPUs (AMD EPYC).", "phonopy, phonon dispersion from given force constants (6 atoms): 2 s on 4 vCPUs (AMD EPYC).", "Together these used 6.7 vCPU-hours."]}}